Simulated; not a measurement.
{"material": "amorphous Si₇₉P₁₅Al₆ oxide", "family": "silicate glasses and oxynitrides", "design": {"base": "Si", "second": "Al", "second_percent": 6, "third": "P", "third_percent": 15, "fourth": null, "fourth_percent": 0, "nitrogen": 0}, "nominal_atomic_percent": {"Al": 1.97, "O": 67.16, "P": 4.93, "Si": 25.94}, "method": "One cell of this glass, which learned potentials quenched from the melt and DFT then relaxed. One cell's values scatter about the glass's. Springs kept the hot anions from pairing. So fast a quench leaves more disorder than a real glass has, and the composition may really crystallise or unmix. VASP then calculated the cells in r²SCAN+rVV10 at one k-point, without spin. A cell counts as relaxed if no force is over 0.15 eV/Å. A learned potential proposes how the ions follow a strain or a field, and directions in which it slides are pinned. That can leave one cell's modulus a fifth too high. The moduli are Voigt's averages, an upper bound. Neighbours are counted within 1.32 times the cation's usual distance to its three nearest anions, and their means are over the cations. The mean bond length averages each kind of bond's median. The formation energy is from the elements' crystals and molecules, whose runs had their own cutoff and k-meshes, with no correction. The electrons' responses are plain r²SCAN's. The spectrum is of independent electrons on a finer mesh, with the empty bands raised by HSE06's shift. Tauc's line is fitted where α is 30,000 to 200,000 per cm, and no gap is given where it ends well below the cells' lowest transitions. The index is at 633 nm, from ε∞ in a finite field, with that spectrum's dispersion.", "check_against_measurements": {"summary": "Against measurements on dense films and bulk glasses of oxides and oxynitrides, this method's mean error, and its root-mean-square error in a change, were: density 1% low and 5% (45 cases); Young's modulus 18% low and 21% (29 cases); index 1% high and 3% (34 cases); dielectric constant κ 3% low and 37% (76 cases); Tauc gap 13% low and 23% (31 cases, and 1 with no value). Over amorphous materials of all sorts, they were 1% high and 2% for 50 bond lengths, and 1% high and 13% for 53 coordination numbers. No formation energy or thermal conductivity was compared.", "properties": {"density": {"bar": "met", "least_change_taken_as_resolved": "12%"}, "Young's modulus": {"bar": "missed, with an error in a change of 21% (23% among films), against a bar of 11% and 64% for predicting no change", "least_change_taken_as_resolved": "26%"}, "refractive index": {"bar": "missed, with an error in a change of 4.1% among films, against a bar of 3.5% and 19% for predicting no change", "least_change_taken_as_resolved": "7%"}, "dielectric constant κ": {"bar": "missed, with an error in a change of 37% (45% among films), against a bar of 15% and 90% for predicting no change", "least_change_taken_as_resolved": "57%"}, "Tauc gap": {"bar": "missed, with an error in a change of 23%, against a bar of 9% and 39% for predicting no change", "least_change_taken_as_resolved": "26%"}, "mean bond length": {"bar": "missed, with an error in a change of 2.7% among films, against a bar of 2% and 22% for predicting no change", "least_change_taken_as_resolved": "4%"}, "mean coordination number": {"bar": "missed, with an error in a change of 13% (15% among films), against a bar of 10% and 69% for predicting no change", "least_change_taken_as_resolved": "17%"}}}, "atoms_in_the_cell": {"Al": 1, "O": 66, "P": 5, "Si": 26}, "density_g_per_cm3": 2.519, "youngs_modulus_gpa": 84.633, "mean_coordination": 4.062, "mean_bond_length_angstrom": 1.613, "formation_energy_ev_per_atom": -2.835, "bulk_modulus_gpa": 48.167, "shear_modulus_gpa": 35.055, "failures": [], "structure_from_the_learned_potential": {"cubic_cell_side_angstrom": 10.949, "positions_angstrom": {"Al": [[8.835, 5.879, 4.33]], "O": [[7.147, 3.477, 1.343], [4.52, 5.376, 9.704], [3.275, 6.959, 5.206], [5.519, 0.065, 4.745], [10.694, 0.033, 6.539], [9.51, 1.792, 4.87], [0.67, 2.464, 6.158], [7.931, 7.142, 7.584], [4.457, 4.647, 3.225], [4.638, 10.622, 1.594], [6.929, 6.058, 1.969], [3.261, 9.161, 3.424], [7.387, 8.556, 2.902], [2.405, 2.985, 9.936], [4.498, 4.868, 6.529], [7.515, 1.946, 8.99], [0.625, 7.827, 4.044], [8.738, 1.618, 2.405], [9.025, 2.029, 0.08], [2.51, 6.746, 10.496], [6.984, 2.123, 4.257], [9.06, 5.029, 0.737], [8.157, 10.69, 4.088], [2.891, 6.822, 2.364], [4.612, 2.945, 8.387], [9.512, 6.717, 2.901], [6.676, 1.001, 0.816], [5.875, 9.965, 10.292], [0.203, 4.529, 10.455], [4.674, 10.54, 7.076], [1.004, 1.787, 3.629], [7.153, 7.591, 10.053], [9.303, 0.338, 9.071], [7.383, 6.562, 5.098], [9.114, 2.184, 7.283], [9.933, 9.245, 2.606], [2.856, 1.063, 8.235], [0.704, 2.258, 0.883], [2.69, 3.084, 2.121], [2.708, 8.988, 0.861], [2.22, 0.336, 1.977], [0.609, 7.431, 1.318], [9.485, 6.301, 9.61], [4.891, 2.375, 5.845], [4.464, 2.085, 3.34], [6.858, 9.139, 6.176], [9.223, 8.551, 4.993], [4.519, 7.921, 9.587], [10.116, 6.113, 5.511], [4.396, 1.252, 10.401], [7.05, 0.764, 6.791], [9.19, 8.866, 9.05], [10.906, 2.213, 9.279], [5.187, 7.389, 3.572], [8.463, 4.444, 3.404], [5.416, 7.229, 6.795], [2.173, 9.834, 6.954], [9.008, 3.874, 9.356], [2.712, 3.422, 4.6], [5.535, 8.007, 1.089], [0.167, 8.3, 6.707], [0.42, 9.9, 8.831], [6.83, 3.334, 7.036], [2.726, 0.95, 5.572], [10.248, 10.033, 0.148], [3.144, 6.659, 7.966]], "P": [[3.716, 6.572, 9.466], [9.636, 4.903, 10.276], [3.642, 3.451, 3.302], [10.032, 10.053, 9.665], [7.54, 2.042, 7.487]], "Si": [[0.594, 9.748, 7.226], [3.151, 0.15, 6.938], [10.561, 7.638, 5.337], [5.376, 0.252, 0.281], [10.675, 7.779, 2.64], [4.048, 6.445, 6.56], [1.613, 1.804, 2.122], [1.777, 2.138, 5.013], [9.254, 2.014, 9.455], [7.847, 2.036, 1.138], [5.133, 3.484, 6.977], [6.95, 7.479, 6.321], [6.021, 10.481, 6.188], [0.852, 2.971, 10.38], [3.586, 7.543, 3.672], [6.307, 7.468, 2.42], [3.577, 2.072, 9.278], [8.665, 9.233, 3.617], [3.206, 10.006, 2.02], [7.898, 4.782, 1.95], [8.417, 7.458, 9.068], [8.344, 1.316, 3.897], [5.481, 1.662, 4.52], [10.283, 1.556, 6.226], [5.805, 8.361, 10.502], [2.2, 7.46, 1.024]]}}, "structure_relaxed_by_dft": {"cubic_cell_side_angstrom": 10.906, "positions_angstrom": {"Al": [[8.786, 5.819, 4.316]], "O": [[7.09, 3.422, 1.324], [4.516, 5.349, 9.664], [3.259, 6.955, 5.21], [5.472, 0.069, 4.665], [10.679, 0.042, 6.512], [9.426, 1.818, 4.917], [0.662, 2.506, 6.161], [7.995, 7.304, 7.564], [4.424, 4.65, 3.174], [4.61, 10.566, 1.592], [6.881, 6.018, 1.953], [3.22, 9.132, 3.421], [7.336, 8.515, 2.882], [2.401, 2.98, 9.904], [4.497, 4.86, 6.48], [7.435, 1.867, 8.951], [0.615, 7.78, 3.997], [8.791, 1.659, 2.392], [8.987, 2.002, 0.045], [2.495, 6.689, 10.451], [6.945, 2.122, 4.158], [8.995, 4.969, 0.717], [8.142, 10.667, 4.032], [2.853, 6.792, 2.362], [4.593, 2.919, 8.325], [9.458, 6.648, 2.882], [6.703, 0.915, 0.883], [5.845, 9.923, 10.241], [0.176, 4.49, 10.389], [4.675, 10.527, 7.031], [0.968, 1.794, 3.635], [7.082, 7.522, 9.998], [9.27, 0.279, 9.046], [7.366, 6.511, 5.121], [9.077, 2.147, 7.325], [9.866, 9.175, 2.53], [2.848, 1.027, 8.247], [0.663, 2.25, 0.871], [2.622, 3.108, 2.107], [2.667, 8.949, 0.855], [2.2, 0.353, 1.978], [0.578, 7.363, 1.273], [9.418, 6.23, 9.554], [4.89, 2.378, 5.782], [4.411, 2.096, 3.282], [6.818, 9.113, 6.072], [9.19, 8.52, 4.946], [4.463, 7.893, 9.547], [10.078, 6.066, 5.481], [4.427, 1.286, 10.39], [7.036, 0.771, 6.696], [9.245, 8.796, 9.398], [10.87, 2.178, 9.206], [5.151, 7.357, 3.571], [8.4, 4.393, 3.391], [5.428, 7.2, 6.826], [2.189, 9.772, 6.901], [8.939, 3.824, 9.292], [2.699, 3.438, 4.575], [5.471, 7.96, 1.08], [0.159, 8.256, 6.668], [0.445, 9.825, 8.786], [6.821, 3.321, 7.003], [2.708, 0.98, 5.577], [10.501, 10.263, 0.192], [3.12, 6.616, 7.939]], "P": [[3.695, 6.53, 9.426], [9.569, 4.845, 10.217], [3.602, 3.465, 3.262], [10.108, 10.065, 9.72], [7.487, 2.013, 7.461]], "Si": [[0.611, 9.697, 7.183], [3.142, 0.154, 6.924], [10.518, 7.592, 5.3], [5.375, 0.247, 0.299], [10.613, 7.714, 2.598], [4.049, 6.432, 6.549], [1.563, 1.808, 2.116], [1.76, 2.164, 5.006], [9.21, 1.975, 9.373], [7.844, 2.002, 1.135], [5.122, 3.474, 6.927], [6.952, 7.477, 6.314], [5.991, 10.455, 6.106], [0.841, 2.939, 10.32], [3.55, 7.517, 3.668], [6.254, 7.425, 2.405], [3.58, 2.066, 9.259], [8.62, 9.2, 3.572], [3.17, 9.971, 2.012], [7.835, 4.73, 1.933], [8.411, 7.464, 9.098], [8.332, 1.339, 3.864], [5.446, 1.669, 4.443], [10.252, 1.567, 6.237], [5.754, 8.321, 10.453], [2.173, 7.415, 1.007]]}}, "run_times": ["melt and quench on the learned potential PET-MAD-S 1.6 (with VASP's single points, to correct its pressure), 6 runs (97 to 104 atoms): 4,774 to 7,324 s each on 4 vCPUs (AMD EPYC, Intel Xeon).", "r²SCAN+rVV10 relaxation in VASP, 6 runs (97 to 104 atoms): 303 to 799 s each on 16 vCPUs (AMD EPYC, Intel Xeon).", "r²SCAN response to a field in VASP, 4 runs (97 to 104 atoms): 1,074 to 1,334 s each on 16 vCPUs (AMD EPYC, Intel Xeon).", "r²SCAN response to a field in VASP (again, by damped steps, as the Born charges had missed their sum rule), 2 runs (97 to 98 atoms): 1,548 to 2,092 s each on 16 vCPUs (AMD EPYC, Intel Xeon).", "r²SCAN+rVV10 force constants in VASP, 4 runs (97 to 104 atoms): 426 to 1,059 s each on 16 vCPUs (AMD EPYC, Intel Xeon).", "r²SCAN+rVV10 elastic constants in VASP, 6 runs (97 to 104 atoms): 677 to 1,382 s each on 16 vCPUs (AMD EPYC, Intel Xeon).", "HSE06 levels in VASP, 4 runs (97 to 104 atoms): 143 to 360 s each on 16 vCPUs (AMD EPYC, Intel Xeon).", "r²SCAN optical spectrum in VASP, 4 runs (97 to 104 atoms): 344 to 760 s each on 16 vCPUs (AMD EPYC, Intel Xeon)."]}